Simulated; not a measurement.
{"subject": "Diffusion of one Cr adatom on Cu(111)", "series": ["Adatoms on Cu(111), in which the adatom changes", "Cr adatoms on metals' close-packed faces, in which the substrate's metal changes"], "substrate": "The cell has Cu₆₄ and one adatom, in 10.07 × 10.07 Å at 60°, and is 21.7 Å high. It was cut from the fcc crystal (a = 3.561 Å in r²SCAN+rVV10), with close-packed rows along x, and its lowest 32 atoms are held. The clean slab was relaxed in each semilocal method, also from one random shake, which found nothing lower by over 0.02 eV. No other reconstruction was tried, whatever the real face does.", "method": {"r²SCAN+rVV10": "Plane-wave PAW in the DFT code, with a cutoff of 510 eV (the middle of a smooth one), 3 × 3 k-points centred on Γ, Gaussian smearing of 0.15 eV extrapolated to zero, and a dipole correction. Spin is collinear, with a free moment. Each site and saddle is converged to 0.03 eV/Å on DFT's own forces, and each saddle's DFT curvature along its path is negative or nearly zero, unless a doubt says otherwise. Forces had an SCF tolerance of 1e-6 eV an atom, which is looser than the default. Each energy had the default, and the program's search for lower electronic states.", "PBEsol": "Converged in the same way at its own lattice constant (+0.1%), with a cutoff of 420 eV. Its points began at r²SCAN+rVV10's, and it had no search of its own for other sites or paths.", "RPBE": "Converged in the same way at its own lattice constant (+3.2%), with a cutoff of 420 eV. Its points began at r²SCAN+rVV10's, and it had no search of its own for other sites or paths.", "search": "The learned potential PET-OMat-S v1.0.0, corrected to this case's 11 r²SCAN+rVV10 points, proposed the structures. From 6 unlike places it found 2 sites and traced 1 path between sites, and 4 exchanges with one surface atom, of which DFT followed the lowest if it came within about 0.6 eV of the hops. Every energy here is DFT's, but which sites a saddle joins, and the stability of each point in other directions, rest on that corrected potential. An exchange that DFT didn't follow can still end far below the adatom's lowest site.", "left_out": "The energies have no zero-point or thermal part, and no spin–orbit coupling. The cell is neutral, and the surface has no defects but those named."}, "known_errors": ["Against 87 measured barriers on flat faces, mostly of metals, r²SCAN+rVV10's median error is 26% (0.08 eV), more often too high than too low, which misses our mark of 20%. Between cases that share an adatom or a substrate and differ by over 0.1 eV, it has the right order in 169 of 186 pairs, with a mean error of 47% of the mean difference. The measurements have errors too, and those of different laboratories sometimes differ severalfold. On the 67 that all three have, the median errors are 25% in r²SCAN+rVV10, 26% in PBEsol and 19% in RPBE.", "Against 26 measured adsorption energies of metal atoms, nearly all on metals, r²SCAN+rVV10's median error is 26% (0.53 eV; always guessing the measured median gives 15%), and it binds too strongly in 21. That misses our mark of 10%.", "A harder search from other starts, begun on another potential, was made for 24 random cases of this sort. It changed none of 31 barriers by over 0.03 eV, and 2 more had a value in only one of the searches. Rearranged structures are only met by chance, and it met one over 0.1 eV below the usual search's lowest in 1 of those cases. In one its lowest site was 1.6 eV (20%) higher.", "In 15 random cases on flat metals, two more layers with a finer k-mesh and more vacuum changed barriers by a mean of 0.01 eV (2% of their mean size) and at most 0.03 eV, and adsorption energies by a mean of 0.04 eV (1% or less of their mean size) and at most 0.14 eV. In 1 case the larger cell gave no barrier. In one more the two cells' lowest sites were unlike structures, 2.8 eV apart.", "In 11 random cases on flat metals, a wider cell changed barriers by a mean of 0.01 eV (3% of their mean size) and at most 0.07 eV, and adsorption energies by a mean of 0.04 eV (1% of their mean size) and at most 0.11 eV. In one more the two cells' lowest sites were unlike structures, 1.1 eV apart."], "meanings": "An adsorption energy is from the clean slab and the free atom, and is negative where the atom binds. A barrier for hopping is the highest saddle on the lowest route that was found from the adatom's lowest site to a copy of it, less that site's energy. A structure counts as rearranged, and not as a site, if an atom of the slab has left its place, or if the adatom lies over 2 Å below where it would touch the slab from above (by covalent radii).", "energies_eV": {"barrier for hopping, in the easiest direction": {"r²SCAN+rVV10": 0.026, "PBEsol": 0.027, "RPBE": 0.023}, "adsorption energy": {"r²SCAN+rVV10": -2.407, "PBEsol": -2.555, "RPBE": -1.916}}, "agreement_between_methods": ["The barrier for hopping spans 0.004 eV among these 3 methods, or 16% of their mean size.", "The adsorption energy spans 0.639 eV among these 3 methods, or 28% of their mean size.", "They agree on the sign of each energy that more than one of them gives."], "rates_per_second": {"about": "At 25, 100, 250 and 400 °C, for crossing one copy of that saddle from the site that its barrier counts from, by transition-state theory with no tunnelling or recrossing. Every method takes r²SCAN+rVV10's prefactors, which treat the adatom alone, on a held slab, as a quantum harmonic oscillator. The prefactors haven't been checked against measurements, and an error of 0.1 eV in a barrier changes a rate 49-fold at 25 °C and 5.6-fold at 400 °C.", "hopping, in the easiest direction": {"prefactor": "1.5e12, 1.5e12, 1.5e12, 1.5e12 (from vibrations of 2.0, 2.1 and 5.3 THz at the site, and 2.8 and 5.4 THz across the saddle)", "note": "The barrier is under 3 kT from 25 °C in r²SCAN+rVV10, PBEsol and RPBE. The motion is then no longer by separate hops, and the rate is only a scale.", "r²SCAN+rVV10": "5.5e11, 6.8e11, 8.5e11, 9.7e11", "PBEsol": "5.3e11, 6.6e11, 8.4e11, 9.6e11", "RPBE": "6.2e11, 7.4e11, 9.1e11, 1.0e12", "fastest_over_slowest": "1.2, 1.1, 1.1, 1.1"}}, "routes_in_r²SCAN+rVV10": {"barrier for hopping, in the easiest direction": "Routes of this height span the whole plane. On the corrected potential one of them has 2 moves, of 1.5 and 1.4 Å, and advances by (-1.3, -2.2) Å."}, "sites_and_saddles_in_r²SCAN+rVV10": {"lowest site": {"place": "an fcc hollow (above no atom of the second layer)", "nearest_neighbours_A": "2 Cu at 2.53, 1 Cu at 2.54", "height_over_the_clean_slab's_outermost_atom_A": 2.03, "most_displaced_atom_of_the_slab": "Cu, by 0.04 Å", "adatom's_Bader_charge_e": 0.53, "adatom's_Hirshfeld_moment_muB": 4.62, "cell's_moment_muB": 5.05, "change_in_the_work_function_eV": -0.87, "atoms_around_the_adatom_A": "Cr 0.00 0.00 0.00; Cu 0.01 1.47 -2.06; Cu -1.27 -0.75 -2.06; Cu 1.29 -0.75 -2.06; Cu -2.49 1.43 -2.00; Cu 2.52 1.44 -2.00; Cu 0.01 -2.90 -2.00"}, "saddle of the hop": {"energy_over_the_lowest_site_eV": 0.026, "place": "a bridge", "nearest_neighbours_A": "2 Cu at 2.47, 1 Cu at 2.88, 1 Cu at 2.92", "height_over_the_clean_slab's_outermost_atom_A": 2.02, "most_displaced_atom_of_the_slab": "Cu, by 0.09 Å", "adatom's_Bader_charge_e": 0.53, "adatom's_Hirshfeld_moment_muB": 4.62, "cell's_moment_muB": 5.04, "change_in_the_work_function_eV": -0.86, "adatom's_rough_share_of_the_motion_along_the_path": 0.99, "atoms_around_the_adatom_A": "Cr 0.00 0.00 0.00; Cu 0.67 1.12 -2.10; Cu -0.64 -1.14 -2.10; Cu -1.83 1.06 -1.96; Cu 1.87 -1.08 -1.97; Cu -0.61 3.26 -2.01; Cu -3.13 -1.10 -2.01; Cu 3.17 1.08 -2.01; Cu 0.65 -3.28 -2.01; Cu -0.61 0.35 -4.08"}, "other site 1": {"energy_over_the_lowest_site_eV": 0.009, "place": "an hcp hollow (above an atom of the second layer)", "nearest_neighbours_A": "1 Cu at 2.53, 2 Cu at 2.54", "height_over_the_clean_slab's_outermost_atom_A": 2.04, "most_displaced_atom_of_the_slab": "Cu, by 0.04 Å", "adatom's_Bader_charge_e": 0.53, "adatom's_Hirshfeld_moment_muB": 4.62, "cell's_moment_muB": 5.04, "change_in_the_work_function_eV": -0.87, "atoms_around_the_adatom_A": "Cr 0.00 0.00 0.00; Cu -1.28 0.73 -2.06; Cu 1.28 0.73 -2.06; Cu 0.00 -1.48 -2.06; Cu 0.00 2.89 -2.00; Cu -2.50 -1.45 -2.00; Cu 2.51 -1.45 -2.00; Cu 0.00 -0.01 -4.09"}}, "clean_surface": {"work_function_eV": {"r²SCAN+rVV10": 4.93, "PBEsol": 4.93, "RPBE": 4.6}, "top_layer's_d_band_centre_from_the_Fermi_level_eV": {"r²SCAN+rVV10": {"Cu": -2.63}}}, "free_atom": {"moment_muB": {"r²SCAN+rVV10": 6.0, "PBEsol": 6.0, "RPBE": 6.0}}, "run_times": ["r²SCAN+rVV10 relaxation of a bulk metal in the DFT code (1 atoms): 8 s on 8 vCPUs (AMD EPYC).", "r²SCAN+rVV10 relaxation of a clean slab (64 atoms): 268 s on 16 vCPUs (AMD EPYC).", "search for sites and paths on the learned potential PET-OMat-S v1.0.0 (65 atoms): 161 s on 8 vCPUs (Intel Xeon).", "r²SCAN+rVV10 single points that steer the search in the DFT code, 3 runs (65 atoms): 128 to 392 s each on 16 vCPUs (AMD EPYC, Intel Xeon).", "search for sites and paths on the learned potential PET-OMat-S v1.0.0, corrected to the DFT points so far, 2 runs (65 atoms): 90 to 122 s each on 8 vCPUs (AMD EPYC, Intel Xeon).", "r²SCAN+rVV10 points that settle a minimum, and its search for lower states, in the DFT code, 2 runs (65 atoms): 294 to 361 s each on 16 vCPUs (AMD EPYC).", "r²SCAN+rVV10 points that settle a saddle, and its search for lower states, in the DFT code (65 atoms): 781 s on 16 vCPUs (Intel Xeon).", "r²SCAN+rVV10 single point of a clean slab, with the search for lower states, in the DFT code (64 atoms): 305 s on 16 vCPUs (AMD EPYC).", "r²SCAN+rVV10 states of a free atom in the DFT code (1 atoms): 31 s on 8 vCPUs (AMD EPYC).", "r²SCAN+rVV10 single points for the adatom's vibrations in the DFT code, 2 runs (65 atoms): 984 to 1,234 s each on 16 vCPUs (Intel Xeon).", "PBEsol relaxation of a bulk metal in the DFT code (1 atoms): 7 s on 8 vCPUs (AMD EPYC).", "PBEsol relaxation of a clean slab, 2 runs (64 atoms): 11 to 136 s each on 16 vCPUs (AMD EPYC).", "PBEsol single point of a clean slab, with the search for lower states, in the DFT code (64 atoms): 141 s on 16 vCPUs (AMD EPYC).", "PBEsol states of a free atom in the DFT code (1 atoms): 10 s on 8 vCPUs (AMD EPYC).", "PBEsol points that settle a minimum, and its search for lower states, in the DFT code, 2 runs (65 atoms): 178 to 199 s each on 16 vCPUs (AMD EPYC, Intel Xeon).", "PBEsol points that settle a saddle, and its search for lower states, in the DFT code (65 atoms): 335 s on 16 vCPUs (Intel Xeon).", "RPBE relaxation of a bulk metal in the DFT code (1 atoms): 6 s on 8 vCPUs (AMD EPYC).", "RPBE relaxation of a clean slab, 2 runs (64 atoms): 14 to 157 s each on 16 vCPUs (AMD EPYC).", "RPBE single point of a clean slab, with the search for lower states, in the DFT code (64 atoms): 157 s on 16 vCPUs (AMD EPYC).", "RPBE states of a free atom in the DFT code (1 atoms): 10 s on 8 vCPUs (AMD EPYC).", "RPBE points that settle a minimum, and its search for lower states, in the DFT code, 2 runs (65 atoms): 281 to 295 s each on 16 vCPUs (Intel Xeon).", "RPBE points that settle a saddle, and its search for lower states, in the DFT code (65 atoms): 316 s on 16 vCPUs (Intel Xeon)."]}